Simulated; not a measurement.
{"formula": "Ti7TaN8", "space_group": "Fm-3m", "property": "dilute substitutional solute", "of": {"solute": "Al"}, "method": {"name": "r²SCAN supercell, relaxed in a fixed cell and corrected for its strain", "program": "dft", "known_error": "In pure non-magnetic metals, plain r²SCAN missed 22 measured heats of solution by 0.13 eV on average and up to 0.5, 32 changes of volume by 0.6 Å³ and up to 3.8, with transition metals' the worst, and 18 bindings with a vacancy by 0.07 eV and up to 0.2, and all three heats at saturation were 0.3 to 0.7 eV too high; no compound was checked."}, "notes": ["One atom of Al took the place of one of Ta or Ti or N in a supercell of 96 atoms that repeats every 10.4 Å, and the atoms were relaxed in the fixed cell. Each of five unlike sites was calculated.", "No site between the atoms was calculated. Each relaxation kept its starting symmetry, so a lower form with less would have been missed. Zero-point motion and the entropy of vibrations are left out.", "An element's sites are numbered in the order in which the structure lists them.", "The values leave out spin–orbit coupling."], "values": {"replaces": "Ta", "heat_of_solution_from_its_element_eV": -1.61, "chemical_potential_of_the_replaced_atom_for_that_heat_from_its_element_eV": -1.56, "heat_of_solution_at_saturation_eV": 0.5, "change_of_volume_Å3_per_solute_atom": -4.5}, "structure": {"cell": {"a": 8.513}, "sites": [["Ti", "4a", 0, 0, 0], ["Ti", "24d", 0, 0.25, 0.25], ["Ta", "4b", 0.5, 0.5, 0.5], ["N", "8c", 0.25, 0.25, 0.25], ["N", "24e", 0.2483, 0, 0]], "relaxed_in": "r²SCAN", "starting_structure": "an ordered model of a disordered alloy, made by putting other elements into a structure from the Materials Project or the Crystallography Open Database and relaxing it with the learned potential PET-OMat"}, "ground_state": {"method": "r²SCAN", "program": "dft", "energy_above_hull_meV_per_atom": 30, "magnetic_order": "none"}, "notes_on_the_results": {"notes": ["Its heat of solution on Ta is −1.61 eV, counted from fcc Al (space group Fm-3m), so dissolving it gives off heat. That is for the growth of the host that favours the solute most, with a chemical potential, counted from the element at 0 K, of −1.56 eV for Ta, in equilibrium with solid TiN from the Materials Project and solid TiTa₉N₁₂ from our own calculations. It would be −1.13 eV on Ti2, −1.10 eV on Ti1, 6.42 eV on N1 and 6.71 eV on N2, in the growth that favours each. So those differences aren't site preferences. In a growth in which the host is poorest in Ta, the Al prefers the site of Ta to that of Ti2 by 0.49 eV. In a growth in which the host is poorest in Ti, the Al prefers the site of Ta to that of Ti2 by 0.49 eV. In a growth in which the host is poorest in N, the Al prefers the site of Ta to that of Ti2 by 0.49 eV. At saturation the heat on Ta is 0.50 eV, with chemical potentials, counted from the elements at 0 K, of −0.93 eV for Al and −0.39 eV for Ta, in equilibrium with solid TiN from the Materials Project and solid AlN from the Materials Project. The higher that is, the less dissolves. The host lies 30 meV per atom above its competing phases, which set the chemical potentials. Its own atoms' are on average that much higher, and one element's may be several times that, which would shift the heats.", "Relaxing moves the nearest atoms: 6 N by 0.10 Å inwards on average. By the cell's stress and the host's bulk modulus, each atom of Al would shrink the crystal by 4.5 Å³, or 47% of a mean atom's volume. For the fixed cell's strain, 0.01 eV has been taken off its energy there. No moment was put on the solute."]}, "run_times": {"this_property": ["Choice of a supercell: 6 s on 16 vCPUs (AMD EPYC).", "r²SCAN single point, 3 runs (16 atoms, 1,080 k-points): 57 to 68 s each on 4 vCPUs (AMD EPYC), summing to 3.2 min.", "r²SCAN single point, 10 runs (96 atoms): from 62 s (3×3×3 k-mesh, spin-polarised) to 5.2 min (180 k-points) on 16 vCPUs (AMD EPYC), summing to 27 min.", "r²SCAN relaxation in a fixed cell, 10 runs (96 atoms, 3×3×3 k-mesh): from 50 s (4 steps) to 2.8 min (7 steps) on 16 vCPUs (AMD EPYC), summing to 14 min.", "Together these used 11 vCPU-hours.", "Its runs, timed or not, include those on the perfect crystal, but not any shared ones behind its elements' energies and its competing phases."]}}